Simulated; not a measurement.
{"formula": "BaAgSb", "space_group": "R3m", "property": "Mössbauer parameters", "of": {"nucleus": "121Sb"}, "method": {"name": "r²SCAN+rVV10", "program": "dft", "known_error": "In our tests its isomer shifts missed 16 measured ones by 0.5 mm/s on average, and its quadrupole couplings missed 83 measured ones of various elements, three of them Sb's, by 10% in the median."}, "notes": ["The parameters are for atoms at rest. Velocities are for the γ ray of 37.13 keV. The coupling is eQVzz, for the ground level's tabulated quadrupole moment Q of −543 mb (Stone, IAEA, INDC(NDS)-0833, 2021). A site's number counts its element's sites in the structure's order.", "The isomer shift is against InSb, from the density at the nucleus by a straight line that is fitted to the measured shifts of 16 sites. In our tests that line put InSb itself at +0.47 mm/s, and not at zero. How well it ranks similar crystals hasn't been tested.", "Spin–orbit coupling is left out, which can move the gradients at and beside Sb. In our tests it moved some heavy elements' by next to nothing, and Bi's in Bi₂Se₃ by over half.", "The remaining notes are on the crystal's structure and ground state.", "With spin–orbit coupling a gap in r²SCAN+rVV10 is usually too narrow, so it needn't be nearer the real one than the gap without."], "caution": "The crystal's structure or ground state is in some doubt; see the notes after the results.", "values": {"sites": {"Sb1": {"isomer_shift_mm_per_s": 1.34, "quadrupole_coupling_mm_per_s": 5.8, "Vzz_1e21_V_per_m2": -13.2, "asymmetry": 0.0, "Vzz_axis": "along c"}, "Sb2": {"isomer_shift_mm_per_s": 1.09, "quadrupole_coupling_mm_per_s": 5.28, "Vzz_1e21_V_per_m2": -12.0, "asymmetry": 0.0, "Vzz_axis": "along c"}}, "mean_isomer_shift_mm_per_s": 1.22}, "structure": {"cell": {"a": 4.825, "c": 28.821}, "sites": [["Ba", "3a", 0, 0, 0], ["Ba", "3a", 0, 0, 0.1615], ["Ag", "3a", 0, 0, 0.2689], ["Ag", "3a", 0, 0, 0.7489], ["Sb", "3a", 0, 0, 0.4143], ["Sb", "3a", 0, 0, 0.5854]], "relaxed_in": "r²SCAN+rVV10", "starting_structure": "a calculated one from the Alexandria database"}, "ground_state": {"method": "r²SCAN+rVV10", "program": "dft", "energy_above_hull_meV_per_atom": 105, "magnetic_order": "none"}, "notes_on_the_results": {"notes": ["By Löwdin's projections, Sb1's valence shell holds 1.57 s and 4.05 p electrons, of which the p orbital along the axis of Vzz holds 1.43 electrons, and the two across it 1.31 each on average; Sb2's valence shell holds 1.60 s and 4.00 p electrons, of which the p orbital along the axis of Vzz holds 1.41 electrons, and the two across it 1.29 each on average. These counts move charge from anions to cations, so they compare only between sites with like neighbours, and to about 0.03 electron. In our tests an imbalance of under 0.2 electron followed the gradient poorly. In a few test crystals an s electron was worth about −19 mm/s of shift, and a p electron +1.", "The remaining notes are on the crystal's structure and ground state.", "The crystal's relaxation began in space group Cm with 6 atoms in the primitive cell, and ended within 0.03 Å of the higher symmetry of space group R3m.", "The crystal lies 105 meV per atom above another structure of this formula, one from the Materials Project in space group P6_3/mmc.", "In r²SCAN+rVV10, a gap as narrow as this crystal's is often half the real one, or less.", "Spin–orbit coupling takes the ground state's density of states at the Fermi level from 0.00 to 0.02 per eV per atom."]}, "run_times": {"this_property": ["r²SCAN+rVV10 single point with electric field gradients (6 atoms, 200 k-points): 18 s on 4 vCPUs (AMD EPYC).", "r²SCAN+rVV10 single point (6 atoms, 200 k-points): 24 s on 4 vCPUs (AMD EPYC).", "Together these used 2.8 vCPU-minutes."]}}